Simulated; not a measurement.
{"formula": "Rb2CuMnSe4", "space_group": "Fddd", "property": "band gap", "method": {"name": "HSE06, without phonons or spin–orbit coupling", "program": "dft", "known_error": "In our tests on 44 magnetic insulators of 3d metals, HSE06 missed the measured gap, mostly an edge of absorption, by 0.7 eV on average, and was usually too wide."}, "notes": ["The least direct gap is taken within one spin.", "HSE06 can hold up moments and open a false gap in a compound that is really a metal, as many with one d electron or a mixed valence are.", "Coordinates of k are in the reciprocal axes of the conventional cell.", "The remaining notes are on the crystal's structure and ground state.", "r²SCAN+rVV10 can choose the wrong magnetic order, or give one to a crystal that really has none."], "caution": "The crystal's structure or ground state is in some doubt; see the notes after the results.", "structure": {"origin_choice": 2, "cell": {"a": 5.772, "b": 13.309, "c": 23.503}, "sites": [["Rb", "16g", 0.125, 0.125, 0.4436], ["Cu", "8a", 0.125, 0.125, 0.125], ["Mn", "8b", 0.125, 0.125, 0.625], ["Se", "32h", 0.1099, 0.2784, 0.9308]], "relaxed_in": "r²SCAN+rVV10", "starting_structure": "a calculated one from the Alexandria database"}, "values": {"band_gap_eV": 0.31, "gap_type": "indirect", "valence_top_at": "zone-boundary point k = (0.5, 0.5, 0.5)", "conduction_bottom_at": "Γ", "least_direct_gap_eV": 0.4, "least_direct_gap_at": "zone-boundary point k = (0.5, 0.5, 0.5)"}, "ground_state": {"method": "r²SCAN+rVV10", "program": "dft", "energy_above_hull_meV_per_atom": 59, "band_gap_eV": 0.15, "magnetic_order": "ferromagnetic", "kind_of_order_is_decided_in_this_method": false}, "notes_on_the_results": {"notes": ["Both edges belong to the majority spin.", "The remaining notes are on the crystal's structure and ground state.", "The magnetic order is undecided, since the lowest states are too close to rank with confidence.", "The gap depends on the order: in r²SCAN+rVV10 and on the same k-points, another state, with opposed spins and no net moment, has a gap that is 0.11 eV wider.", "Calculated moments can open a gap as narrow as this crystal's in one that is really a metal, as r²SCAN's do in TaSe₂, though a real gap may also be wider."]}, "run_times": {"this_property": ["HSE06 single point with band energies, 3 runs (16 atoms, 24 k-points, spin-polarised): from 93 s (bands at 3 k-points) to 2.2 min (bands at 8 k-points) on 16 vCPUs (Intel Xeon), summing to 5.8 min.", "HSE06 single point with band energies (16 atoms, 24 k-points, bands at 3 k-points, spin-polarised): 60 s on 32 vCPUs (Intel Xeon).", "PBEsol+U single point, 4 runs (16 atoms, 9 k-points, spin-polarised): 8 to 20 s each on 4 vCPUs (Intel Xeon), summing to 65 s.", "PBEsol+U search for the lowest filling of the orbitals (16 atoms, 9 k-points, spin-polarised, light settings): 2.6 min on 4 vCPUs (Intel Xeon).", "Together these used 2.3 vCPU-hours."]}}